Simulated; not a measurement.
{"property": "core-level binding energies and their shifts (XPS)", "surface": "AlN(0001), with OH on three in four of the top Al atoms and H₂O on the rest", "species": "SiH2Cl2 (dichlorosilane), adsorbed whole. Its Si is bonded to 1 O of the surface. It accepts 4 hydrogen bonds. Within the slab 1 O–H bond opened and 1 O–H bond formed.", "structure_from": "r²SCAN+rVV10 in our DFT code relaxed it, after a search with a learned potential. It's the lowest structure found in which the adsorbate stays whole, but the search also met a lower product of a reaction. In that functional it lies at -0.67 eV from the clean slab and the free adsorbate.", "series": ["Core levels after adsorption of the chlorosilanes on AlN(0001), with OH on three in four of the top Al atoms and H₂O on the rest, changing the number of Cl", "Core levels after adsorption of SiH2Cl2 on hydroxylated (0001) faces of semiconductors, changing the compound", "Core levels after adsorption of SiH2Cl2 on AlN(0001), changing how the surface is ended"], "slab": "The slab was cut from the bulk crystal, with 4 bilayers, and H on three in four of the back's N atoms, which fills its bands. The lowest 2 bilayers and those H are held. The top's arrangement is the lowest in DFT of several that annealing with the learned potential PET-MAD-S proposed. Here its cell has 48 N, 48 Al, 26 H, 12 O, Si and 2 Cl in all, on 1.00 nm², which makes 1.00 of the added species per nm². The slab is undoped, so the field of the crystal's spontaneous polarisation isn't screened by carriers. Its lowest empty level lies at its back, which narrows its gap and can take an adsorbate's electron. The clean face is metastable, as a rearranged form of a slab of 132 atoms lies about 2.1 eV lower in r²SCAN+rVV10.", "definition": "A binding energy is the energy that takes one electron out of that atom's core shell, with the other electrons relaxed and the nuclei held, as in the main line of an X-ray photoelectron spectrum (XPS). It counts from the clean face's vacuum level, with the substrate's own lines held where they are on the clean face, as spectra are aligned in practice. A measured spectrum counts from the sample's Fermi level, and so lies several eV lower, so it's the distances between the lines here, the substrate's included, that compare with one. A shift is this line less the other, so that a positive one is a higher binding energy. Its initial-state part is the change in the depth of the shell's Kohn–Sham level without a hole, and its final-state part is the rest, which is negative where the hole is better screened. Satellites, multiplets and vibrations are left out.", "method": "Plane-wave PAW DFT in VASP 6.6.1, in r²SCAN, HSE06 and PBEsol, all on that one structure, with a cutoff of 450 eV, real-space projectors, Gaussian smearing of 0.05 eV, the Γ point, and the Coulomb kernel cut off across the vacuum. The PAW files are N_GW, Al_GW, H, O, Si_GW and Cl_GW. Each energy is the difference of two self-consistent total energies, with and without the hole (ΔSCF). The hole is spherical and has no spin, and the rest of the core is frozen. The runs have no spin. The electron leaves the slab. Our own classical correction turns the thin slab, with a hole in every cell, into a thick solid with one hole. It treats the hole as a charge in a layered dielectric (after Komsa and Pasquarello, Phys. Rev. Lett. 110, 095505, 2013), whose permittivity is the slab's own answer to a field in r²SCAN. With a hole the bands' fillings are held, with few or no empty bands, so VASP's warnings of too few bands and of their order are expected. The energy is minimised until a step gains under 3 meV, or for at most 16 steps (twice, if those still gain over 30), in PBEsol from the ground state's orbitals, and then in each other functional from the last one's. That aims at the state which grows out of the ground state, though where the hole pulls an empty level down, electrons can drift into it. Charges are Bader's, from critic2, and count the hole's own. They're only a rough guide to a shift, since a hole makes its atom's basin swell, and the border between two atoms of one element moves easily. So a species' gain of Bader electrons overstates what the hole draws from the slab, most of all where its atom is bonded to the surface. A bond here is a distance within about 0.4 Å of the sum of two covalent radii.", "scale": "The calculation gives only differences, so each functional is made to match one measured line of each element, which no shift depends on: Si 2p3/2 at 107.1 eV in SiH4 gas (our estimate from the 107.3 eV that Ozaki et al., 2016 give for Si 2p, which we take for the doublet's centre); Cl 2p3/2 at 207.39 eV in HCl gas (as given by Beach, 1985); O 1s at 539.9 eV in H2O gas (as given by Ozaki et al., 2016); Al 2p3/2 at 72.7 eV from the Fermi level in aluminium (as given by Preobrajenski et al., 2021), with HSE06 made to match r²SCAN on AlCl3 gas instead; N 1s at 405.52 eV in NH3 gas (as given by Jana and Herbert, 2023). ", "known_errors": "Our lab check was on OH, water and small molecules on oxides, half of them on TiO₂. r²SCAN missed 14 measured shifts between two lines of one element in one sample by 0.30 eV on average, or 11% of their mean size (HSE06 by 0.31 eV and PBEsol by 0.29 eV), and by 1.1 at most, and had the right sign in 14 of the 14 of 0.2 eV or more. It missed 4 distances between lines of unlike elements by 0.34 eV on average, or 0.16% (HSE06 by 0.26 eV and PBEsol by 0.53 eV), and by 0.5 at most. That met our own marks. It had no case like this one, with such a species on this sort of substrate, so these values' errors may be larger. The scale of Al is set in a metallic crystal, and carries over to other materials less well. On such scales r²SCAN's binding energies of gases were off from measurements by -0.1 to +0.1 eV for Sn, -1.2 to -0.3 eV for Ti, -1.1 to -0.3 eV for Cr, +0.3 to +0.4 eV for Fe and +0.2 to +0.9 eV for Co (at most 0.3%), and no other element was tested. A distance between such a line and another element's has that error too, and shifts between like compounds should be surer. On the molecules by which we chose the PAW files, r²SCAN's shifts differed on average from those of all-electron PySCF, whose whole core relaxes, by 0.18 eV for Si (7%; 6 molecules; 0.11 eV in the final-state part alone), 0.09 eV for Cl (3%; 7 molecules; 0.03 eV in the final-state part alone), 0.03 eV for O (2%; 8 molecules; 0.05 eV in the final-state part alone), 0.15 eV for Al (6%; 6 molecules; 0.09 eV in the final-state part alone) and 0.04 eV for N (1%; 8 molecules; 0.02 eV in the final-state part alone). In tests on a few insulators and semiconductors, a line moved by 0.03 eV on average and 0.16 at most with the holes twice as far apart, at the same coverage (21 holes, in PBEsol); by 0.03 eV on average and 0.10 at most with a thicker slab (9 holes, in PBEsol); by 0.01 eV on average and 0.08 at most with a finer k-mesh (15 holes, in PBEsol); by 0.03 eV on average and 0.13 at most with a cutoff of 600 eV and exact projectors (9 holes, in r²SCAN). Between our thin slabs of one compound, the distance of the substrate's own lines from each other varies by up to about 0.4 eV (0.7 in SrTiO₃). No shift of a surface species from a free molecule was checked against measurements, and such a one also has the error of the face's vacuum level. The lines are for this coverage, and include the field of the species in the other cells. In three PBEsol tests outside metals, a quarter of the coverage moved a line by 0.14 to 0.37 eV, or 14 to 27% of the species' change to the vacuum level. A line also depends on its structure: bonds 0.02 Å shorter moved one molecule's Hf 4f by 0.22 eV.", "substrate": {"about": "Its own lines are of a hole on one atom near the clean slab's middle, which is only 5 Å under its outermost atoms, moved by their initial-state shifts to the mean of that element's atoms there.", "doubt": "This polar slab has a field of its own, which tilted the inner levels by about 0.38 eV a bilayer in a PBEsol test of one ending. That lowers the top's lines against the substrate's own by roughly 0.55 eV, which isn't taken out, and can be most of a shift.", "binding_energy_eV": {"Al 2p3/2": {"r²SCAN": 78.52, "HSE06": 78.49, "PBEsol": 78.33}, "N 1s": {"r²SCAN": 401.79, "HSE06": 401.89, "PBEsol": 401.9}}, "standard_deviation_of_those_atoms'_levels_in_r²SCAN_eV": {"Al": 0.2, "N": 0.04}, "electronic_permittivity_in_the_slab's_middle_in_r²SCAN": 4.3, "change_of_the_vacuum_level_from_the_clean_face's_in_r²SCAN_eV": 1.1}, "lines": [{"line": "Si 2p3/2", "atom": "Si1", "which_is": "Si in SiH2Cl2, bonded to 2 H and 2 Cl, and to O of the surface", "atoms_like_it_with_itself": 1, "bond_lengths_ang": {"H": [1.49, 1.5], "Cl": [2.26, 2.28], "surface O": [1.63]}, "height_over_the_clean_face's_outermost_heavy_atom_ang": 1.6, "binding_energy_eV": {"r²SCAN": 106.38, "HSE06": 106.43, "PBEsol": 106.24}, "shifts": [{"from": "free SiH2Cl2's Si bonded to 2 H and 2 Cl", "eV": {"r²SCAN": -2.47, "HSE06": -2.45, "PBEsol": -2.49}, "initial-state_part_in_r²SCAN_eV": -1.16, "final-state_part_in_r²SCAN_eV": -1.31}], "in_r²SCAN": {"bader_charge_without_and_with_the_hole_e": [2.85, 2.26], "species'_gain_of_bader_electrons_with_the_hole": 0.27, "correction_for_the_hole's_images_already_included_eV": 3.65}}, {"line": "Cl 2p3/2", "atom": "Cl2", "which_is": "Cl in SiH2Cl2, bonded to Si", "atoms_like_it_with_itself": 2, "bond_lengths_ang": {"Si": [2.28]}, "hydrogen_bonds": ["accepted from O, 2.16 Å from the H", "accepted from O, 2.13 Å from the H"], "height_over_the_clean_face's_outermost_heavy_atom_ang": 2.4, "binding_energy_eV": {"r²SCAN": 203.18, "HSE06": 203.12, "PBEsol": 203.24}, "shifts": [{"from": "free SiH2Cl2's Cl bonded to Si", "eV": {"r²SCAN": -3.27, "HSE06": -3.31, "PBEsol": -3.21}, "initial-state_part_in_r²SCAN_eV": -1.77, "final-state_part_in_r²SCAN_eV": -1.5}], "in_r²SCAN": {"bader_charge_without_and_with_the_hole_e": [-0.75, 0.01], "species'_gain_of_bader_electrons_with_the_hole": 0.16, "correction_for_the_hole's_images_already_included_eV": 3.73}}, {"line": "O 1s", "atom": "O3", "which_is": "surface O bonded to Al, and to Si of the species", "atoms_like_it_with_itself": 1, "bond_lengths_ang": {"Al": [1.73], "species Si": [1.63]}, "height_over_the_clean_face's_outermost_heavy_atom_ang": 0.0, "binding_energy_eV": {"r²SCAN": 535.52, "HSE06": 535.43, "PBEsol": 535.53}, "in_r²SCAN": {"bader_charge_without_and_with_the_hole_e": [-1.65, -0.93], "correction_for_the_hole's_images_already_included_eV": 3.44}}, {"line": "O 1s", "atom": "O4", "which_is": "surface O bonded to 2 H and Al", "atoms_like_it_with_itself": 1, "bond_lengths_ang": {"H": [0.98, 1.04], "Al": [1.83]}, "hydrogen_bonds": ["donated to O, 1.50 Å from the H"], "height_over_the_clean_face's_outermost_heavy_atom_ang": 0.0, "binding_energy_eV": {"r²SCAN": 538.35, "HSE06": 538.34, "PBEsol": 538.18}, "in_r²SCAN": {"bader_charge_without_and_with_the_hole_e": [-1.42, -0.89], "correction_for_the_hole's_images_already_included_eV": 3.38}}], "agreement_of_the_functionals": {"shifts_whose_sign_they_agree_on": 2, "shifts_whose_sign_they_disagree_on": 0, "their_mean_span": "0.07 eV, or 3% of the shifts' mean size"}, "clean_face's_top_atoms'_binding_energies_in_r²SCAN_eV": ["O bonded to H and Al, 0.0 Å deep: 536.32", "O bonded to 2 H and Al, 0.0 Å deep: 538.47"], "structure": {"about": "In Å, with z along the outward normal. The atoms with lines are numbered, and the rest of the species and the slab's nearest atoms follow.", "cell_ang": [[10.752, 0.0, 0.0], [-5.376, 9.311, 0.0], [0.0, 0.0, 24.0]], "atoms": ["Si1 0.00 0.00 0.00", "Cl2 1.10 1.85 0.76", "O3 -0.03 0.02 -1.63", "O4 2.87 -1.27 -1.64", "H 1.28 -0.71 0.31", "H -1.24 0.72 0.42", "Cl -1.01 -1.87 0.77", "H 2.18 -1.00 -1.00", "H 3.76 -0.77 -1.45", "Al -0.05 0.07 -3.36", "Al 2.65 -1.45 -3.45", "H -2.26 1.42 -1.01", "H 2.34 1.89 -0.97", "H -0.20 -2.95 -0.90", "H 0.21 2.75 -0.99", "H -2.36 -1.59 -0.94", "O 5.13 -0.18 -1.67", "H 5.30 -2.44 -1.17", "O -2.76 1.95 -1.64", "N 4.43 -1.47 -4.05", "O 5.04 -3.18 -1.72", "N -0.94 -1.49 -3.98", "N 1.74 0.10 -4.00", "N -0.94 1.62 -4.00", "O 0.17 3.39 -1.71", "O -2.90 -1.90 -1.68", "O 2.98 1.86 -1.70", "O -0.05 -3.50 -1.69", "N 1.75 -3.01 -3.98", "H 5.43 0.47 -1.03", "H 3.73 -4.31 -1.37"]}, "run_times": ["the ground state of a slab in VASP, in PBEsol and then r²SCAN and then HSE06, with its answer to a field (137 atoms): 837 s on 16 vCPUs (Intel Xeon).", "a core hole of a slab in VASP, in PBEsol and then r²SCAN and then HSE06, 4 runs (137 atoms): 350 to 517 s each on 16 vCPUs (AMD EPYC, Intel Xeon)."]}